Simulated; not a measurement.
{"formula": "VCoNiZn", "space_group": "F-43m", "property": "relaxed structure and formation energy", "method": {"name": "r²SCAN", "program": "dft", "known_error": "On magnetic metals in our tests, it missed measured formation enthalpies by 0.08 eV per atom and volumes by 2% on average. Its competing phases and elements may have used any of our builds. Put on one zero, their energies agreed within 0.13 meV per atom in nine of ten, but about one magnetic run in fifty ended in another state."}, "notes": ["A learned potential took the relaxation's first steps, and DFT finished it. No distortion of lower symmetry was looked for, except any that an order of spins or orbitals brings, so the crystal may be unstable against one.", "The hull is built from a list of measured and predicted phases of these elements, in the same method. Most of those were relaxed by a learned potential and then loosely by DFT, which in a few left the potential's cell as it was.", "In our tests the cohesive energies of 22 transition metals missed by 0.4 eV per atom on average, and a compound carries its elements' errors in proportion.", "The states at the Fermi level are averaged over about 0.1 eV.", "Our list of phases has no other structure of this formula, so none was compared.", "r²SCAN puts the magnetic metals Cr, Fe and Co too low in energy beside many of their compounds, so one that has been made can seem unstable, most of all where that element is among its competing phases. In our tests, the formation energies of CoSb, Co₂P, Zr₂Co, HfCo₂, FeGe, FeSi and Cr₃Si lay about 0.1 to 0.2 eV per atom above measured ones, but those of Pt's alloys with Cr or Fe (CrPt₃, FePt, FePt₃ and Fe₃Pt) lay about as far below.", "r²SCAN can give a metal moments that are too large, or that the real one lacks, and can choose the wrong order."], "values": {"formation_energy_eV_per_atom": -0.179, "energy_above_hull_meV_per_atom": 25, "cohesive_energy_eV_per_atom": 4.06, "band_gap_eV": 0.0, "states_at_fermi_level_per_eV_per_atom": 0.26, "unenhanced_sommerfeld_coefficient_mJ_per_K2_per_mol_of_atoms": 0.62, "density_g_per_cm3": 8.3, "volume_Å3_per_atom": 11.7, "magnetic_order": "ferromagnetic", "kind_of_order_is_decided_in_this_method": true, "net_moment_μB_per_formula_unit": 2.0, "dimensions_of_bonding": 3, "is_polar": false, "nearest_neighbours_Å": {"Co–Zn": 2.48, "V–Ni": 2.48}, "neighbours": {"V": "4 Ni at 2.48 Å, 4 Co at 2.48 Å and 6 Zn at 2.86 Å", "Co": "4 Zn at 2.48 Å, 4 V at 2.48 Å and 6 Ni at 2.86 Å", "Ni": "4 V at 2.48 Å, 4 Zn at 2.48 Å and 6 Co at 2.86 Å", "Zn": "4 Co at 2.48 Å, 4 Ni at 2.48 Å and 6 V at 2.86 Å"}, "lowest_mixture_of_other_formulas": [{"formula": "VCo", "space_group": "Pm-3m", "share_of_atoms": 0.5, "formation_energy_eV_per_atom": -0.155, "structure_is_from": "the Materials Project"}, {"formula": "NiZn", "space_group": "P4/mmm", "share_of_atoms": 0.5, "formation_energy_eV_per_atom": -0.254, "structure_is_from": "the Materials Project"}], "energy_above_that_mixture_meV_per_atom": 25}, "structure": {"cell": {"a": 5.72}, "sites": [["V", "4a", 0, 0, 0], ["Co", "4c", 0.25, 0.25, 0.25], ["Ni", "4d", 0.75, 0.75, 0.75], ["Zn", "4b", 0.5, 0.5, 0.5]], "relaxed_in": "r²SCAN", "before_relaxation": {"source": "a calculated one from the Alexandria database", "space_group": "F-43m", "cell": {"a": 5.765}, "sites": [["V", "4a", 0, 0, 0], ["Co", "4c", 0.25, 0.25, 0.25], ["Ni", "4d", 0.75, 0.75, 0.75], ["Zn", "4b", 0.5, 0.5, 0.5]]}}, "notes_on_the_results": {"notes": ["The formation energy is relative to bcc V, ferromagnetic fcc Co (lower in r²SCAN than its usual form), ferromagnetic fcc Ni and hcp Zn.", "Its electrons could fill whole bands, but these overlap the next by at least 0.88 eV."]}, "run_times": {"relaxation_and_ground_state": ["The learned potential PET-OMat, first guess at the structure, which DFT may not use (4 atoms): 11 s on 4 vCPUs (AMD EPYC).", "r²SCAN single point, 9 runs: from 7 s (4 atoms, 1,024 k-points, light settings) to 62 s (16 atoms, 256 k-points, spin-polarised, light settings) on 4 vCPUs (Intel Xeon), summing to 3.4 min.", "r²SCAN single point, 2 runs (spin-polarised): 42 s (8 atoms, 2,744 k-points) and 42 s (16 atoms, 486 k-points) on 16 vCPUs (Intel Xeon).", "r²SCAN relaxation (4 atoms, 9×9×9 k-mesh, spin-polarised, 4 steps): 12 s on 4 vCPUs (Intel Xeon).", "r²SCAN relaxation, 3 runs (spin-polarised): from 7 s (4 atoms, 17×17×17 k-mesh, 4 steps) to 35 s (16 atoms, 196 k-points, 6 steps) on 16 vCPUs, summing to 49 s.", "r²SCAN single point with band energies, 2 runs (4 atoms, 5,488 k-points, spin-polarised): 45 s (bands at 5 k-points) and 62 s (bands at 145 k-points) on 4 vCPUs (Intel Xeon).", "Together these used 58 vCPU-minutes."]}}